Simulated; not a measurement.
{"formula": "LaYSb2O8", "space_group": "I-4", "property": "large polarons", "method": {"name": "r²SCAN, by Fröhlich's model and Feynman's solution of it, from the band masses, the Born charges and the vibrations at Γ", "program": "dft", "known_error": "In our tests on six simple semiconductors and halides, the electrons' coupling lay within 20% of the value that follows from measurements in five (listed by Devreese, arXiv:cond-mat/0004497) and was half of it in CuCl (whose measured phonon we took from memory), and holes, edges of d or f bands and compounds of Pb, Bi or Po weren't tested."}, "notes": ["Spin–orbit coupling is left out. Where an edge is made of the levels of Sb, other than s levels, it can change that carrier's mass severalfold, and the other values change with the mass.", "Masses are in electron masses, at the polar phonons' energy from each band edge, and α is the Fröhlich coupling. The model leaves out short-range forces, which can trap a carrier whatever its α.", "Here k is in the reciprocal vectors of the cell that is given.", "The remaining notes are on the crystal's structure and ground state.", "The gap in r²SCAN is typically 20 to 30% too narrow, by our tests."], "structure": {"cell": {"a": 5.32, "c": 11.421}, "sites": [["La", "2a", 0, 0, 0], ["Y", "2c", 0, 0.5, 0.25], ["Sb", "2b", 0, 0, 0.5], ["Sb", "2d", 0, 0.5, 0.75], ["O", "8g", 0.1637, 0.2512, 0.4104], ["O", "8g", 0.1811, 0.7484, 0.8335]], "relaxed_in": "r²SCAN", "starting_structure": "a calculated one from the Alexandria database"}, "values": {"electron_frohlich_coupling": 2.21, "electron_polaron_binding_meV": 120, "electron_polaron_mass_m_e": 0.7, "hole_frohlich_coupling": null, "hole_polaron_binding_meV": null, "hole_polaron_mass_m_e": null, "mean_longitudinal_polar_phonon_meV": 53}, "ground_state": {"method": "r²SCAN", "program": "dft", "energy_above_hull_meV_per_atom": 69, "magnetic_order": "none"}, "notes_on_the_results": {"notes": ["ε∞ is 4.07 and ε₀ is 20.2, and 1/ε∞ − 1/ε₀, as a mean over directions, is 0.196. The longitudinal polar modes that screen most lie between 25 and 96 meV. One mean stands for them only roughly.", "Electrons, at Γ: the conductivity mass is 0.46, and α uses ⟨√m⟩² = 0.46. Summed over the polar modes, α is 2.21, and with a mean phonon of 53 meV the length √(ħ/2mω) is 12.5 Å. The polaron is bound by 120 meV, and its mass is 0.70.", "Holes, at a point near k = (0.59, 0.03, 0): the conductivity mass is 3.5, and α uses ⟨√m⟩² = 3.6. Summed over the polar modes, α is 6.20, and with a mean phonon of 53 meV the length √(ħ/2mω) is 4.5 Å. The polaron is bound by 369 meV, and its mass is 30. The polaron's binding and mass are unsure, since so strongly coupled a carrier may well trap itself and hop, which a large polaron's model doesn't describe. None of these numbers for the holes counts as a value, since in r²SCAN another valley at Γ, or a flat stretch of the band, lies within 0.05 eV of their edge, and the model leaves that out."]}, "run_times": {"this_property": ["r²SCAN DFPT Γ-point phonons, permittivity and Born charges with their ground state (12 atoms, 75 k-points, further k-points of its own for the field's response): 30 s on 16 vCPUs (Intel Xeon).", "r²SCAN single point with band energies, 3 runs (12 atoms, 75 k-points): from 6 s (bands at 3 k-points) to 18 s (bands at 49 k-points) on 4 vCPUs (Intel Xeon), summing to 40 s.", "r²SCAN single point with band energies (12 atoms, 75 k-points, bands at 197 k-points): 12 s on 16 vCPUs (Intel Xeon).", "Together these used 14 vCPU-minutes."]}}